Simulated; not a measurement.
{"formula": "FeI2", "space_group": "C2/m", "property": "a magnetic insulator's quasiparticle gap, and each spin's band edges", "method": {"name": "spin-polarised G₀W₀, starting from the crystal as relaxed in r²SCAN+U+rVV10 (U = 2.5 eV on Fe)", "program": "VASP 6.6.1; our DFT code", "settings": {"start": "HSE06"}, "as_run": ["G₀W₀ from HSE06, by VASP, on its structure and magnetic order from r²SCAN+U+rVV10, with the screening's full dependence on frequency and without spin–orbit coupling or phonons. The d orbitals of Fe are filled as in the ground state, but neither HSE06 nor G₀W₀ has a U.", "The shifts are those of like states in self-consistent r²SCAN+U, at the edges' k-points and others near them in energy. That run has a U of 4 eV, starts from the collinear filling of the d orbitals, and tries no other."], "by_quantity": ["band gap, least direct gap: G₀W₀ from HSE06", "band gap: G₀W₀ from HSE06 with spin–orbit coupling"], "spin_orbit_shift_from": {"band gap": "r²SCAN+U"}, "in_general": "One step of many-body perturbation theory corrects each spin's band edges, in the ground state's magnetic order. Multiplets and phonons are left out, as is spin–orbit coupling unless named. Against 15 magnets' measured, mostly optical gaps, G₀W₀ from r²SCAN missed by 0.35 eV on average. From HSE06 it was near for Mn²⁺, and otherwise 0.8–1.8 eV too wide. In one more, nearly gapless in r²SCAN, both were far too narrow. VASP calculates every self-energy. Our own scripts extrapolate its results in mesh and basis, carry the basis's effect from state to state by a fit, interpolate between k-points, and add spin–orbit shifts from r²SCAN+U, or else PBEsol+U.", "caveats": ["In tests on several magnets, a second GW code with other pseudopotentials gave gaps up to 0.6 eV wider or narrower, which the stated numerical error doesn't cover."]}, "caution": "Some of these results are doubtful; see the notes after them.", "structure": {"cell": {"a": 7.097, "b": 4.024, "c": 6.782, "beta": 90.2}, "sites": [["Fe", "2a", 0, 0, 0], ["I", "4i", 0.3333, 0, 0.7599]], "relaxed_in": "r²SCAN+U+rVV10 (U = 2.5 eV on Fe)", "starting_structure": "a calculated one from the Materials Project"}, "values": {"band_gap_by_G₀W₀_from_HSE06_in_eV": 3.08, "least_direct_gap_within_one_spin_by_G₀W₀_from_HSE06_in_eV": 3.14, "splitting_of_the_conduction_edge_between_the_spins_by_G₀W₀_from_HSE06_in_eV": 0, "splitting_of_the_valence_edge_between_the_spins_by_G₀W₀_from_HSE06_in_eV": 0, "edges_in_opposite_spins_by_G₀W₀_from_HSE06": false, "band_gap_of_the_HSE06_run_from_which_G₀W₀_starts_in_eV": 2.41, "margin_from_the_conduction_edge_up_to_the_lowest_empty_d_level_by_G₀W₀_from_HSE06_in_eV": 0, "band_gap_by_G₀W₀_from_HSE06_with_spin–orbit_coupling_in_eV": 3.01, "splitting_of_the_conduction_edge_between_the_spins_by_G₀W₀_from_HSE06_with_spin–orbit_coupling_in_eV": 0, "margin_from_the_conduction_edge_up_to_the_lowest_empty_d_level_by_G₀W₀_from_HSE06_with_spin–orbit_coupling_in_eV": 0}, "notes_on_the_results": {"notes": ["G₀W₀ from HSE06, by VASP, on its structure and magnetic order from r²SCAN+U+rVV10, with the screening's full dependence on frequency and without spin–orbit coupling or phonons. The d orbitals of Fe are filled as in the ground state, but neither HSE06 nor G₀W₀ has a U.", "Band gap by G₀W₀: 3.08 eV, indirect. The least direct gap is 3.14 eV. That is in the zone of the magnetic cell, which is twice as large as the crystal's primitive cell and folds its bands. Other k-points, in another valley or along a flat band, lie so near an edge in energy that whether the gap is direct is too close to tell. In r²SCAN+U+rVV10 the valence-band top lies elsewhere.", "By their charge within the atoms' spheres, the states at the top are 79% Fe d, and those at the bottom 63% Fe d. In these runs HSE06's own gap is 2.41 eV, and these two states lie 3.06 eV apart in it. The electrons' permittivity ε∞, in the RPA on HSE06's orbitals, is 4.2 on the finest mesh. The quasiparticles' weights Z are 0.70 at the top and 0.73 at the bottom.", "Convergence: meshes of 8, 12 and 30 k-points, with the screening and the empty bands cut off at 100 eV, put the two edge states 3.16 eV apart. Extrapolating the mesh changes that by 0.00 eV, and extrapolating the basis by −0.08 eV. These steps are numerical, and only their sum is G₀W₀'s gap. The basis's effect was found by G₀W₀ from r²SCAN+U on a coarse mesh, in the chemical cell with parallel spins, with cutoffs of up to 400 eV, and carried to these states by a fit on their orbitals. The gap's numerical error is about ±0.19 eV, mostly from the basis.", "With spin–orbit coupling and the spins along c, the gap is 3.01 eV. The shifts are those of like states in self-consistent r²SCAN+U, at the edges' k-points and others near them in energy. That run has a U of 4 eV, starts from the collinear filling of the d orbitals, and tries no other."], "on_the_method": {"caveats": ["Its least direct gap is in the zone of its magnetic cell, which is larger than the crystal's primitive cell and folds its bands, so an indirect gap can appear direct.", "The gap's numerical error is about ±0.19 eV, mostly from the basis."], "uncertainty_of_the_calculation": {"band gap": "0.19 eV"}}}, "run_times": {"this_calculation": ["Our DFT code, r²SCAN+U+rVV10 single point with band energies (6 atoms, 192 k-points, bands at 11 k-points, spin-polarised): 15 s on 16 vCPUs (Intel Xeon)."]}}